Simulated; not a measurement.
{"material": "β-Ga₂O₃/β-AlGaO₃ on β-Al₀.₂₅Ga₁.₇₅O₃(010)", "family": "junctions of β-Ga₂O₃'s alloys", "design": {"substrate": "beta-Al0.25Ga1.75O3", "face": "010", "first": "beta-Ga2O3", "second": "beta-AlGaO3"}, "junction": "β-Ga₂O₃/β-AlGaO₃ on β-Al₀.₂₅Ga₁.₇₅O₃(010)", "structure": "β-gallia", "substrate": "β-Al₀.₂₅Ga₁.₇₅O₃", "face": "(010)", "method": {"program": "dft", "version": "0.2.0 for most permittivities and relaxations of superlattices", "settings": "PAW at 520 eV. Each layer is relaxed in r²SCAN as a strained bulk crystal. Its band edges are those of a dielectric-dependent hybrid, which is PBE0 with its share of exact exchange set once to the inverse of the layer's electronic permittivity in r²SCAN. r²SCAN adds the shifts from a finer k-mesh and from spin–orbit coupling. The potentials at the atoms of an r²SCAN superlattice line up the two layers, whose middles are held while the interfaces relax, and the barriers are the mean of its two interfaces'."}, "check_against_measurements": {"summary": "The barrier for electrons was compared with 10 measured junctions of β-(Al,Ga)₂O₃ on β-Ga₂O₃ (Bhuiyan et al., 2020, 2021 and 2023; Wakabayashi et al., 2018), each a valence offset from photoemission plus measured gaps, with up to 52% Al, which was rounded to eighths. Its mean error was 0.07 eV in a value and 0.12 eV in a change between two junctions, but nine of the ten come from one laboratory and are uncertain by 0.15 to 0.2 eV, and four are on (100), which isn't offered here since its calculated value depends by up to 0.2 eV on where the alloy's cell is cut. The barrier for holes, on which the type of alignment rests, failed its check, and the face's effect, alloys with In or more Al, other substrates and the gaps are unchecked.", "properties": {"barrier for electrons": {"bar": "met", "least_change_taken_as_resolved": "0.2 eV"}}, "failed": {"barrier for holes": "an error in a change of 0.133 eV, against a bar of 0.06 and 0.125 for predicting no change"}}, "warnings": "An alloy is one small ordered cell, the interfaces are undoped, and the atoms don't vibrate. Whether a layer could be grown, or would relax its strain, separate or take another structure, is untested.", "definitions": "The barrier for electrons is the second layer's conduction edge less the first's, and that for holes is the first's valence edge less the second's. Of the four methods, the last is the result, and the only one that the check against measurements speaks of. The substrate only sets the lattice in the plane. Strain is positive under tension, against a lattice that in an alloy is interpolated linearly between calculated ones.", "barriers_from_the_first_layer_into_the_second_eV": {"r²SCAN": {"electrons": 0.992, "holes": -0.267}, "HSE06": {"electrons": 0.948, "holes": -0.225}, "dielectric-dependent hybrid": {"electrons": 1.079, "holes": 0.008}, "that hybrid with spin–orbit coupling": {"electrons": 1.079, "holes": 0.008}}, "calculated_alignment": "between straddling and staggered, as one barrier is under 0.1 eV", "layers": [{"material": "β-Ga₂O₃", "is_an_ordered_model_of_an_alloy": false, "strains_along_the_cell_vectors_in_the_plane_percent": [-0.41, -0.46], "principal_strains_in_the_plane_percent": [-0.48, -0.41], "strain_along_the_growth_percent": 0.27, "mean_bonds_A": {"Ga–O": 1.994, "Ga–O in tetrahedra": 1.841}, "electronic_permittivity_r2scan": 3.76, "share_of_exact_exchange": 0.266, "orbitals_of_the_edges_r2scan": {"valence": {"O 2p": 0.986, "Ga 4p": 0.005, "Ga 3d": 0.007}, "conduction": {"O 2s": 0.32, "O 2p": 0.01, "Ga 4s": 0.66, "Ga 4p": 0.01}}, "gap_eV": {"r²SCAN": 3.076, "HSE06": 4.225, "dielectric-dependent hybrid": 5.106, "that hybrid with spin–orbit coupling": 5.107}, "structure_before_relaxing_A": {"symbols": ["O", "O", "O", "O", "O", "O", "O", "O", "O", "O", "O", "O", "Ga", "Ga", "Ga", "Ga", "Ga", "Ga", "Ga", "Ga"], "cell": [[5.785, 0.0, 0.0], [-2.9179, 11.843862, 0.0], [0.0, 0.0, 3.047079]], "positions": [[0.154896, 1.954237, 0.0], [2.752158, 2.048988, 0.0], [0.039466, 5.874555, 0.0], [2.827633, 5.969306, 0.0], [0.114941, 9.794874, 0.0], [2.712203, 9.889625, 0.0], [4.286583, 0.047375, 1.523539], [1.573892, 3.872943, 1.523539], [4.171153, 3.967694, 1.523539], [-1.304054, 7.876168, 1.523539], [1.293208, 7.970919, 1.523539], [-1.419484, 11.796486, 1.523539], [2.976424, 4.026913, 0.0], [-0.109324, 7.816949, 0.0], [1.349626, 1.895018, 1.523539], [1.517474, 9.948844, 1.523539], [4.336464, 1.065948, 0.0], [-1.469364, 10.777914, 0.0], [-0.010414, 4.855983, 1.523539], [2.877514, 6.987878, 1.523539]]}, "structure_after_relaxing_A": {"symbols": ["O", "O", "O", "O", "O", "O", "O", "O", "O", "O", "O", "O", "Ga", "Ga", "Ga", "Ga", "Ga", "Ga", "Ga", "Ga"], "cell": [[5.785, 0.0, 0.0], [-2.9179, 11.843862, 0.0], [0.0, 0.0, 3.047164]], "positions": [[0.150551, 1.952329, -0.0], [2.751075, 2.05019, -0.0], [0.031508, 5.878118, -0.0], [2.835592, 5.965744, -0.0], [0.116024, 9.793672, -0.0], [2.716549, 9.891533, -0.0], [4.294542, 0.043813, 1.523582], [1.574974, 3.871741, 1.523582], [4.175499, 3.969602, 1.523582], [-1.3084, 7.87426, 1.523582], [1.292125, 7.972121, 1.523582], [-1.427442, 11.800049, 1.523582], [2.973762, 4.039016, -0.0], [-0.106662, 7.804845, 0.0], [1.352288, 1.882915, 1.523582], [1.514812, 9.960947, 1.523582], [4.333182, 1.069778, -0.0], [-1.466082, 10.774084, 0.0], [-0.007132, 4.852153, 1.523582], [2.874232, 6.991709, 1.523582]]}}, {"material": "β-AlGaO₃", "is_an_ordered_model_of_an_alloy": true, "strains_along_the_cell_vectors_in_the_plane_percent": [1.24, 1.39], "principal_strains_in_the_plane_percent": [1.22, 1.45], "strain_along_the_growth_percent": -1.38, "mean_bonds_A": {"Al–O": 1.938, "Ga–O in tetrahedra": 1.85}, "electronic_permittivity_r2scan": 3.36, "share_of_exact_exchange": 0.298, "orbitals_of_the_edges_r2scan": {"valence": {"O 2p": 0.981, "Ga 4p": 0.007}, "conduction": {"O 2s": 0.302, "O 2p": 0.06, "Al 3s": 0.197, "Ga 4s": 0.424, "Ga 4p": 0.015}}, "gap_eV": {"r²SCAN": 3.801, "HSE06": 4.948, "dielectric-dependent hybrid": 6.194, "that hybrid with spin–orbit coupling": 6.194}, "structure_before_relaxing_A": {"symbols": ["O", "O", "O", "O", "O", "O", "O", "O", "O", "O", "O", "O", "Al", "Al", "Al", "Al", "Ga", "Ga", "Ga", "Ga"], "cell": [[5.785, 0.0, 0.0], [-2.9179, 11.843862, 0.0], [0.0, 0.0, 2.950434]], "positions": [[0.154896, 1.954237, 0.0], [2.752158, 2.048988, 0.0], [0.039466, 5.874555, 0.0], [2.827633, 5.969306, 0.0], [0.114941, 9.794874, 0.0], [2.712203, 9.889625, 0.0], [4.286583, 0.047375, 1.475217], [1.573892, 3.872943, 1.475217], [4.171153, 3.967694, 1.475217], [-1.304054, 7.876168, 1.475217], [1.293208, 7.970919, 1.475217], [-1.419484, 11.796486, 1.475217], [2.976424, 4.026913, 0.0], [-0.109324, 7.816949, 0.0], [1.349626, 1.895018, 1.475217], [1.517474, 9.948844, 1.475217], [4.336464, 1.065948, 0.0], [-1.469364, 10.777914, 0.0], [-0.010414, 4.855983, 1.475217], [2.877514, 6.987878, 1.475217]]}, "structure_after_relaxing_A": {"symbols": ["O", "O", "O", "O", "O", "O", "O", "O", "O", "O", "O", "O", "Al", "Al", "Al", "Al", "Ga", "Ga", "Ga", "Ga"], "cell": [[5.785, 0.0, 0.0], [-2.9179, 11.843862, 0.0], [0.0, 0.0, 2.932903]], "positions": [[0.199798, 1.932201, 0.0], [2.744019, 2.080499, 0.0], [0.042991, 5.938378, 0.0], [2.824108, 5.905484, -0.0], [0.123081, 9.763363, 0.0], [2.667302, 9.91166, 0.0], [4.283059, -0.016447, 1.466451], [1.582031, 3.841432, 1.466451], [4.126252, 3.989729, 1.466451], [-1.259153, 7.854132, 1.466451], [1.285069, 8.00243, 1.466451], [-1.415959, 11.860309, 1.466451], [2.943689, 4.03186, 0.0], [-0.076589, 7.812002, 0.0], [1.382361, 1.890071, 1.466451], [1.484739, 9.953791, 1.466451], [4.347269, 1.083007, 0.0], [-1.480169, 10.760854, -0.0], [-0.021219, 4.838923, 1.466451], [2.888319, 7.004938, 1.466451]]}}], "superlattice": {"thicknesses_A": {"β-AlGaO₃": 10.3, "β-Ga₂O₃": 10.7}, "atoms_held": [2, 5, 9, 12, 16, 19, 22, 25, 29, 32, 36, 39, 44, 47, 50, 53, 58, 61, 64, 67, 71, 74, 78, 81, 85, 88, 93, 96, 100, 103, 107, 110, 113, 116, 121, 124, 127, 130, 135, 138], "structure_before_relaxing_A": {"symbols": ["O", "O", "O", "O", "O", "O", "O", "O", "O", "O", "O", "O", "O", "O", "O", "O", "O", "O", "O", "O", "O", "O", "O", "O", "O", "O", "O", "O", "O", "O", "O", "O", "O", "O", "O", "O", "O", "O", "O", "O", "O", "O", "Al", "Al", "Al", "Al", "Al", "Al", "Al", "Al", "Al", "Al", "Al", "Al", "Al", "Al", "Ga", "Ga", "Ga", "Ga", "Ga", "Ga", "Ga", "Ga", "Ga", "Ga", "Ga", "Ga", "Ga", "Ga", "O", "O", "O", "O", "O", "O", "O", "O", "O", "O", "O", "O", "O", "O", "O", "O", "O", "O", "O", "O", "O", "O", "O", "O", "O", "O", "O", "O", "O", "O", "O", "O", "O", "O", "O", "O", "O", "O", "O", "O", "O", "O", "Ga", "Ga", "Ga", "Ga", "Ga", "Ga", "Ga", "Ga", "Ga", "Ga", "Ga", "Ga", "Ga", "Ga", "Ga", "Ga", "Ga", "Ga", "Ga", "Ga", "Ga", "Ga", "Ga", "Ga", "Ga", "Ga", "Ga", "Ga"], "cell": [[5.785, 0.0, 0.0], [-2.9179, 11.843862, 0.0], [0.0, 0.0, 20.930234]], "positions": [[0.199798, 1.932201, 0.0], [0.199798, 1.932201, 2.932903], [0.199798, 1.932201, 5.865806], [0.199798, 1.932201, 8.798709], [2.744019, 2.080499, 2.932903], [2.744019, 2.080499, 5.865806], [2.744019, 2.080499, 8.798709], [0.042991, 5.938378, 0.0], [0.042991, 5.938378, 2.932903], [0.042991, 5.938378, 5.865806], [0.042991, 5.938378, 8.798709], [2.824108, 5.905484, 2.932903], [2.824108, 5.905484, 5.865806], [2.824108, 5.905484, 8.798709], [0.123081, 9.763363, 0.0], [0.123081, 9.763363, 2.932903], [0.123081, 9.763363, 5.865806], [0.123081, 9.763363, 8.798709], [2.667302, 9.91166, 2.932903], [2.667302, 9.91166, 5.865806], [2.667302, 9.91166, 8.798709], [1.365159, 11.827415, 1.466451], [1.365159, 11.827415, 4.399354], [1.365159, 11.827415, 7.332257], [1.582031, 3.841432, 1.466451], [1.582031, 3.841432, 4.399354], [1.582031, 3.841432, 7.332257], [1.582031, 3.841432, 10.26516], [4.126252, 3.989729, 1.466451], [4.126252, 3.989729, 4.399354], [4.126252, 3.989729, 7.332257], [-1.259153, 7.854132, 1.466451], [-1.259153, 7.854132, 4.399354], [-1.259153, 7.854132, 7.332257], [-1.259153, 7.854132, 10.26516], [1.285069, 8.00243, 1.466451], [1.285069, 8.00243, 4.399354], [1.285069, 8.00243, 7.332257], [1.501941, 0.016447, 1.466451], [1.501941, 0.016447, 4.399354], [1.501941, 0.016447, 7.332257], [1.501941, 0.016447, 10.26516], [2.943689, 4.03186, 0.0], [2.943689, 4.03186, 2.932903], [2.943689, 4.03186, 5.865806], [2.943689, 4.03186, 8.798709], [-0.076589, 7.812002, 2.932903], [-0.076589, 7.812002, 5.865806], [-0.076589, 7.812002, 8.798709], [1.382361, 1.890071, 1.466451], [1.382361, 1.890071, 4.399354], [1.382361, 1.890071, 7.332257], [1.484739, 9.953791, 1.466451], [1.484739, 9.953791, 4.399354], [1.484739, 9.953791, 7.332257], [1.484739, 9.953791, 10.26516], [4.347269, 1.083007, 0.0], [4.347269, 1.083007, 2.932903], [4.347269, 1.083007, 5.865806], [4.347269, 1.083007, 8.798709], [-1.480169, 10.760854, 2.932903], [-1.480169, 10.760854, 5.865806], [-1.480169, 10.760854, 8.798709], [-0.021219, 4.838923, 1.466451], [-0.021219, 4.838923, 4.399354], [-0.021219, 4.838923, 7.332257], [2.888319, 7.004938, 1.466451], [2.888319, 7.004938, 4.399354], [2.888319, 7.004938, 7.332257], [2.888319, 7.004938, 10.26516], [0.150551, 1.952329, 11.788742], [0.150551, 1.952329, 14.835906], [0.150551, 1.952329, 17.88307], [2.751075, 2.05019, 11.788742], [2.751075, 2.05019, 14.835906], [2.751075, 2.05019, 17.88307], [2.751075, 2.05019, -0.0], [0.031508, 5.878118, 11.788742], [0.031508, 5.878118, 14.835906], [0.031508, 5.878118, 17.88307], [2.835592, 5.965744, 11.788742], [2.835592, 5.965744, 14.835906], [2.835592, 5.965744, 17.88307], [2.835592, 5.965744, -0.0], [0.116024, 9.793672, 11.788742], [0.116024, 9.793672, 14.835906], [0.116024, 9.793672, 17.88307], [2.716549, 9.891533, 11.788742], [2.716549, 9.891533, 14.835906], [2.716549, 9.891533, 17.88307], [2.716549, 9.891533, -0.0], [4.294542, 0.043813, 10.26516], [4.294542, 0.043813, 13.312324], [4.294542, 0.043813, 16.359489], [4.294542, 0.043813, 19.406652], [1.574974, 3.871741, 13.312324], [1.574974, 3.871741, 16.359489], [1.574974, 3.871741, 19.406652], [4.175499, 3.969602, 10.26516], [4.175499, 3.969602, 13.312324], [4.175499, 3.969602, 16.359489], [4.175499, 3.969602, 19.406652], [-1.3084, 7.87426, 13.312324], [-1.3084, 7.87426, 16.359489], [-1.3084, 7.87426, 19.406652], [1.292125, 7.972121, 10.26516], [1.292125, 7.972121, 13.312324], [1.292125, 7.972121, 16.359489], [1.292125, 7.972121, 19.406652], [-1.427442, 11.800049, 13.312324], [-1.427442, 11.800049, 16.359489], [-1.427442, 11.800049, 19.406652], [2.973762, 4.039016, 11.788742], [2.973762, 4.039016, 14.835906], [2.973762, 4.039016, 17.88307], [-0.106662, 7.804845, 11.788742], [-0.106662, 7.804845, 14.835906], [-0.106662, 7.804845, 17.88307], [-0.106662, 7.804845, -0.0], [1.352288, 1.882915, 10.26516], [1.352288, 1.882915, 13.312324], [1.352288, 1.882915, 16.359489], [1.352288, 1.882915, 19.406652], [1.514812, 9.960947, 13.312324], [1.514812, 9.960947, 16.359489], [1.514812, 9.960947, 19.406652], [4.333182, 1.069778, 11.788742], [4.333182, 1.069778, 14.835906], [4.333182, 1.069778, 17.88307], [-1.466082, 10.774084, 11.788742], [-1.466082, 10.774084, 14.835906], [-1.466082, 10.774084, 17.88307], [-1.466082, 10.774084, -0.0], [-0.007132, 4.852153, 10.26516], [-0.007132, 4.852153, 13.312324], [-0.007132, 4.852153, 16.359489], [-0.007132, 4.852153, 19.406652], [2.874232, 6.991709, 13.312324], [2.874232, 6.991709, 16.359489], [2.874232, 6.991709, 19.406652]]}, "structure_after_relaxing_A": {"symbols": ["O", "O", "O", "O", "O", "O", "O", "O", "O", "O", "O", "O", "O", "O", "O", "O", "O", "O", "O", "O", "O", "O", "O", "O", "O", "O", "O", "O", "O", "O", "O", "O", "O", "O", "O", "O", "O", "O", "O", "O", "O", "O", "Al", "Al", "Al", "Al", "Al", "Al", "Al", "Al", "Al", "Al", "Al", "Al", "Al", "Al", "Ga", "Ga", "Ga", "Ga", "Ga", "Ga", "Ga", "Ga", "Ga", "Ga", "Ga", "Ga", "Ga", "Ga", "O", "O", "O", "O", "O", "O", "O", "O", "O", "O", "O", "O", "O", "O", "O", "O", "O", "O", "O", "O", "O", "O", "O", "O", "O", "O", "O", "O", "O", "O", "O", "O", "O", "O", "O", "O", "O", "O", "O", "O", "O", "O", "Ga", "Ga", "Ga", "Ga", "Ga", "Ga", "Ga", "Ga", "Ga", "Ga", "Ga", "Ga", "Ga", "Ga", "Ga", "Ga", "Ga", "Ga", "Ga", "Ga", "Ga", "Ga", "Ga", "Ga", "Ga", "Ga", "Ga", "Ga"], "cell": [[5.785, 0.0, 0.0], [-2.9179, 11.843862, 0.0], [0.0, 0.0, 20.930234]], "positions": [[0.178758, 1.93821, 0.028566], [0.200621, 1.930684, 2.93319], [0.199798, 1.932201, 5.865806], [0.166093, 1.931885, 8.751797], [2.745513, 2.079626, 2.933306], [2.744019, 2.080499, 5.865806], [2.757729, 2.085099, 8.761353], [0.035894, 5.883488, -0.038498], [0.041182, 5.929815, 2.922812], [0.042991, 5.938378, 5.865806], [0.048406, 5.946195, 8.812205], [2.815159, 5.898774, 2.933863], [2.824108, 5.905484, 5.865806], [2.826194, 5.908312, 8.81473], [0.125303, 9.80037, 0.018857], [0.123855, 9.768185, 2.935613], [0.123081, 9.763363, 5.865806], [0.123101, 9.764171, 8.803461], [2.667603, 9.928429, 2.937789], [2.667302, 9.91166, 5.865806], [2.655985, 9.920087, 8.80389], [1.367244, 11.830243, 1.45043], [1.365158, 11.827415, 4.399354], [1.356209, 11.820705, 7.331298], [1.582051, 3.84224, 1.461699], [1.582031, 3.841432, 4.399354], [1.582805, 3.846254, 7.329547], [1.584253, 3.878439, 10.246303], [4.114935, 3.998156, 1.46127], [4.126252, 3.989729, 4.399354], [4.126553, 4.006498, 7.327371], [-1.292857, 7.853816, 1.513363], [-1.259153, 7.854132, 4.399354], [-1.258329, 7.852615, 7.33197], [-1.280192, 7.860141, 10.236594], [1.298779, 8.00703, 1.503808], [1.285069, 8.00243, 4.399354], [1.286563, 8.001557, 7.331854], [1.507356, 0.024264, 1.452955], [1.501941, 0.016447, 4.399354], [1.500132, 0.007884, 7.342348], [1.494844, -0.038443, 10.303659], [2.943297, 4.031435, -0.012974], [2.942015, 4.031484, 2.934384], [2.943689, 4.03186, 5.865806], [2.946968, 4.035292, 8.789563], [-0.073377, 7.808448, 2.943229], [-0.076589, 7.812002, 5.865806], [-0.070723, 7.816426, 8.794212], [1.388227, 1.894495, 1.470948], [1.382361, 1.890071, 4.399354], [1.385573, 1.886517, 7.321931], [1.488018, 9.957223, 1.475597], [1.484739, 9.953791, 4.399354], [1.483065, 9.953415, 7.330776], [1.484347, 9.953366, 10.278134], [4.336638, 1.0858, -0.018973], [4.349147, 1.077589, 2.926386], [4.347269, 1.083007, 5.865806], [4.33091, 1.062243, 8.807385], [-1.476628, 10.766769, 2.92499], [-1.480169, 10.760854, 5.865806], [-1.484786, 10.744819, 8.807269], [-0.025836, 4.822888, 1.457892], [-0.021219, 4.838923, 4.399354], [-0.017678, 4.844838, 7.34017], [2.87196, 6.984174, 1.457775], [2.888319, 7.004938, 4.399354], [2.890197, 6.99952, 7.338774], [2.877688, 7.007731, 10.284133], [0.136737, 1.959137, 11.796214], [0.15055, 1.952329, 14.835906], [0.149454, 1.969838, 17.887528], [2.752984, 2.051942, 11.795554], [2.751075, 2.05019, 14.835906], [2.750582, 2.054777, 17.885789], [2.756099, 2.09022, 0.01978], [0.033321, 5.879858, 11.805077], [0.031508, 5.878118, 14.835906], [0.022805, 5.868809, 17.885138], [2.838687, 5.973686, 11.801801], [2.835592, 5.965744, 14.835906], [2.831883, 5.955435, 17.873232], [2.828223, 5.909463, -0.036269], [0.127148, 9.794523, 11.747252], [0.116024, 9.793672, 14.835906], [0.118211, 9.791612, 17.883405], [2.683252, 9.892534, 11.73991], [2.716549, 9.891533, 14.835906], [2.716623, 9.891108, 17.88274], [2.695473, 9.902385, 0.028739], [4.287173, -0.012468, 10.30143], [4.290833, 0.033504, 13.322162], [4.294542, 0.043813, 16.359489], [4.297637, 0.051755, 19.393594], [1.577161, 3.869681, 13.311989], [1.574974, 3.871741, 16.359489], [1.586098, 3.872592, 19.448142], [4.154423, 3.980454, 10.236422], [4.175573, 3.969177, 13.312654], [4.175499, 3.969602, 16.359489], [4.142202, 3.970603, 19.455485], [-1.309496, 7.891769, 13.307866], [-1.3084, 7.87426, 16.359489], [-1.322213, 7.881068, 19.39918], [1.297149, 8.012151, 10.24538], [1.291632, 7.976708, 13.309605], [1.292125, 7.972121, 16.359489], [1.294034, 7.973873, 19.39984], [-1.436145, 11.79074, 13.310257], [-1.427442, 11.800049, 16.359489], [-1.425629, 11.801789, 19.390317], [2.98017, 4.043044, 11.783825], [2.973762, 4.039016, 14.835906], [2.978915, 4.034344, 17.893888], [-0.106116, 7.805823, 11.780752], [-0.106662, 7.804846, 14.835906], [-0.107519, 7.802555, 17.885251], [-0.108956, 7.804861, -0.016569], [1.349994, 1.88293, 10.281729], [1.351431, 1.880624, 13.310143], [1.352288, 1.882914, 16.359489], [1.352834, 1.883892, 19.414642], [1.519965, 9.956275, 13.301506], [1.514812, 9.960947, 16.359489], [1.52122, 9.964975, 19.41157], [4.327727, 1.051237, 11.796436], [4.333182, 1.069778, 14.835906], [4.335755, 1.075583, 17.875595], [-1.480378, 10.74892, 11.796664], [-1.466082, 10.774084, 14.835906], [-1.463605, 10.767425, 17.876231], [-1.474409, 10.775649, -0.019014], [-0.015459, 4.853718, 10.284174], [-0.004655, 4.845494, 13.319163], [-0.007132, 4.852153, 16.359489], [-0.021428, 4.826989, 19.39873], [2.876805, 6.997514, 13.319799], [2.874232, 6.991709, 16.359489], [2.868777, 6.973168, 19.398959]]}}, "run_times": ["r²SCAN relaxation of a strained layer in the DFT code, 2 runs (20 atoms): 21 to 40 s each on 16 vCPUs (AMD EPYC, Intel Xeon).", "r²SCAN bands and permittivity of a strained layer in the DFT code, 2 runs (20 atoms): 56 to 116 s each on 16 vCPUs (AMD EPYC, Intel Xeon).", "r²SCAN, HSE06, dielectric-dependent hybrid and spin–orbit levels of a strained layer in the DFT code, 2 runs (20 atoms): 77 to 137 s each on 16 vCPUs (AMD EPYC, Intel Xeon).", "r²SCAN relaxation of the superlattice (140 atoms): 87 s on 16 vCPUs (AMD EPYC)."]}